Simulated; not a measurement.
{"formula": "RaMg2Sb2", "space_group": "P-3m1", "property": "electric field gradients and quadrupole couplings", "method": {"name": "r²SCAN+rVV10", "program": "dft", "known_error": "In our tests on 74 crystals, 83 quadrupole couplings of various elements lay typically 10% from the measured ones, and within 25% four times in five, though small ones can be far off."}, "notes": ["The gradients are for atoms at rest. Vzz is the tensor's principal value of largest size. A coupling is the size of eQVzz/h, for the isotope's tabulated quadrupole moment Q (Stone, IAEA, INDC(NDS)-0833, 2021).", "Spin–orbit coupling is left out, which can move the gradients at and beside Sb. In our tests it moved some heavy elements' by next to nothing, and Bi's in Bi₂Se₃ by over half.", "We haven't compared a gradient at Ra with measurement, so the known error doesn't cover it.", "The remaining notes are on the crystal's structure and ground state.", "Nearly all the compounds of Ra from which the hull is built are copies of like elements' compounds, so a missing competing phase is likelier than usual.", "The gap in r²SCAN+rVV10 is typically 20 to 30% too narrow, by our tests.", "With spin–orbit coupling a gap in r²SCAN+rVV10 is usually too narrow, so it needn't be nearer the real one than the gap without."], "structure": {"cell": {"a": 4.805, "c": 8.36}, "sites": [["Ra", "1a", 0, 0, 0], ["Mg", "2d", "1/3", "2/3", 0.3791], ["Sb", "2d", "1/3", "2/3", 0.725]], "relaxed_in": "r²SCAN+rVV10", "starting_structure": "a calculated one, made by putting other elements into a structure from the Materials Project or the Crystallography Open Database, with its cell estimated from like compounds, by learned potentials and a fit to DFT's volumes"}, "values": {"sites": {"Ra": {"Vzz_1e21_V_per_m2": -8.24, "asymmetry": 0.0}, "Mg": {"Vzz_1e21_V_per_m2": -0.019, "asymmetry": 0.0, "isotope": "25Mg", "quadrupole_coupling_size_MHz": 0.093, "highest_NQR_line_MHz": 0.028}, "Sb": {"Vzz_1e21_V_per_m2": -0.75, "asymmetry": 0.0, "Vzz_axis": "along c (towards a neighbouring Mg)", "isotope": "121Sb", "quadrupole_coupling_size_MHz": 9.89, "highest_NQR_line_MHz": 2.97}}}, "ground_state": {"method": "r²SCAN+rVV10", "program": "dft", "energy_above_hull_meV_per_atom": 0, "magnetic_order": "none"}, "notes_on_the_results": {"notes": ["By Löwdin's projections, Sb's p orbital along the axis of Vzz holds 1.53 electrons, and the two across it 1.53 each on average. These counts move charge from anions to cations, so they compare only between sites with like neighbours, and to about 0.03 electron. In our tests an imbalance of under 0.2 electron followed the gradient poorly."]}, "run_times": {"this_property": ["r²SCAN+rVV10 single point with electric field gradients (5 atoms, 288 k-points): 17 s on 4 vCPUs (Intel Xeon).", "r²SCAN+rVV10 single point (5 atoms, 288 k-points): 25 s on 4 vCPUs (Intel Xeon).", "Together these used 2.8 vCPU-minutes."]}}